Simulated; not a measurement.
{"material": "amorphous SiO₂/largely crystalline HfO₂ with an oxide layer of 75% V and 25% Sn", "family": "dipole layers between amorphous silica and largely crystalline hafnia", "design": {"dopant": "Sn", "codopant": "V", "share": 75}, "added_cations_1e14_per_cm2": {"Sn": 1.81, "V": 5.44}, "method": "Learned potentials made this structure. NEP89 quenched the two films, and PET-MAD relaxed them, and then, with every mass set to 25 u, melted the middle of the stack at 5000 K, held it at 3200 K for 4.5 ps, cooled it to 1400 K in 9 ps and then to 100 K, and relaxed it. r²SCAN at 500 eV (PAW, Γ point, dipole correction) then relaxed it for up to 12 steps, towards 0.12 eV/Å. Atoms tagged 0 stayed where the potentials put them, and those tagged 2 moved as one body. The undoped stacks' and crystalline oxides' values were calculated beforehand in the DFT code, with the same PAW files. A threshold shift is the vacuum step of a blank, which is the same stack with a layer of HfO₂, less this stack's.", "check_against_measurements": "This method missed its check: for six elements, differences between mean shifts were 0.32 V off, where 0.25 was allowed and predicting no change gives 0.44. That supports a large change's direction, and not its size. The other quantities are unchecked. No measured shift was compared for Sn. No measured shift was compared for V.", "limits": "There is no silicon channel, gate metal or fixed charge, and the layer was put at the interface by hand. The potentials have no explicit long-range electrostatics. PET-MAD's energies favour large dipoles more than r²SCAN's do, so it probably exaggerates differences between layers. The slab's free faces can set its gap. The melt's height is fixed by an assumed volume for each oxide, which the added thickness mostly repeats.", "note": "This is one small glass. Its step scatters from glass to glass by 0.6 to 1.2 V, depending on the layer, so only the mean of many is a prediction. A state's shares are as the DFT code divides it among the atoms, and another division would give other shares.", "zero_of_the_shifts": "The blank only adds HfO₂ to HfO₂, which should shift nothing, yet its vacuum step lies 0.26 ± 0.05 V from that of the stack with no layer, for an unknown cause. So the zero of these shifts is unsure by about that much, and those from the blank were mostly more negative than the measured ones. This layer's mean shift is negative from the blank and positive from the stack with no layer, so the calculation doesn't show which way it moves a threshold.", "threshold_shift_of_all_cells_V": {"mean": -0.144, "standard_error": 0.078, "cells": 119, "mean_from_the_stack_with_no_layer": 0.134}, "r2SCAN": {"vacuum_step_hafnia_less_silica_eV": -1.772, "slab_gap_eV": 1.573, "highest_filled_state_shares": {"O": 0.94, "Si": 0.01, "Hf": 0.03, "V": 0.01, "Sn": 0.01}, "lowest_empty_state_shares": {"O": 0.27, "Si": 0.0, "Hf": 0.02, "V": 0.71, "Sn": 0.0}, "threshold_shift_V": 0.506, "largest_force_left_eV_per_angstrom": 0.089, "dopants": {"Sn": {"effective_coordination_number": 4.79, "oxygen_bond_angstrom": 2.003, "share_of_its_oxygens_on_Si": 0.5, "share_of_its_oxygens_on_Hf": 0.3}, "V": {"effective_coordination_number": 3.84, "oxygen_bond_angstrom": 1.709, "share_of_its_oxygens_on_Si": 0.29, "share_of_its_oxygens_on_Hf": 0.5}}, "Si_O_Si_bridges": 40, "oxygens_on_one_Si": 16, "O_O_bonds": 0}, "structure_from_the_learned_potentials": {"cell_angstrom": [10.5, 10.5, 30.0], "elements": "O O Si O O O O O O Si Si O Si Si Si O O O Si O O O Si O O O Si Si O O Si O O O Si O Si O O Si O O O O O Si O Si O Si Si O O Si Si Si O O O O O Si O O O O Si Si O O O O Hf O O Hf Hf O O Hf O O O Hf O O O O O O O O O Hf O O O Hf Hf O O Hf O Hf O O Hf O Hf O Hf O O O Hf O Hf Hf O O O O O Hf Hf O Hf Hf Hf Hf O O O O O O Hf O O O O Hf O O O O O O V O O O O Sn O V V O O O O O O O O O V V Sn O V", "tags": "011110111000001011111011111000010110111000100010011000110110111011010101211221211111222112112222112221111222212121111222221121121111112211222222111111111111111111111111111", "positions_angstrom": [[4.499, 5.243, 8.206], [1.927, 2.648, 9.911], [4.274, 1.719, 12.827], [3.325, 5.888, 13.9], [3.058, 8.282, 12.879], [5.368, 9.921, 8.036], [4.118, 1.717, 14.427], [0.848, 9.181, 10.407], [10.057, 5.991, 10.766], [0.792, 3.009, 8.856], [7.914, 2.068, 6.582], [8.447, 5.785, 8.715], [2.76, 0.124, 5.842], [0.438, 2.083, 6.072], [8.743, 6.643, 10.076], [2.792, 8.955, 5.428], [1.264, 4.402, 11.89], [8.996, 8.224, 9.77], [0.21, 5.579, 12.177], [7.584, 6.556, 11.216], [9.506, 8.91, 12.269], [0.823, 3.657, 5.687], [6.08, 6.774, 11.745], [6.014, 1.211, 10.02], [5.83, 5.843, 13.063], [7.026, 10.244, 13.132], [7.87, 3.536, 16.625], [3.788, 9.513, 8.229], [1.086, 4.467, 8.138], [6.609, 2.054, 5.577], [2.963, 7.455, 6.259], [5.171, 6.404, 10.463], [4.731, 3.863, 5.952], [4.431, 0.116, 12.407], [4.789, 4.994, 9.779], [4.02, 1.155, 5.423], [2.396, 3.533, 11.18], [5.106, 9.399, 14.671], [5.68, 8.277, 12.159], [8.201, 5.135, 7.258], [9.337, 1.757, 5.829], [6.716, 5.608, 6.689], [1.796, 7.546, 15.265], [8.079, 3.522, 7.286], [2.84, 0.066, 7.461], [6.01, 0.874, 8.452], [5.956, 3.881, 10.028], [5.057, 2.26, 6.11], [9.622, 5.495, 6.488], [9.35, 1.927, 10.775], [5.576, 9.59, 13.063], [3.342, 8.028, 7.736], [1.396, 0.926, 5.382], [5.08, 5.308, 6.677], [2.292, 7.169, 13.787], [6.372, 2.555, 10.871], [7.493, 1.018, 7.773], [8.081, 7.438, 14.311], [3.002, 2.426, 12.176], [1.676, 6.366, 6.276], [3.492, 4.537, 10.597], [4.849, 5.611, 14.338], [9.851, 2.896, 9.572], [4.261, 6.503, 5.878], [3.569, 9.626, 9.85], [5.572, 2.497, 12.278], [0.707, 5.04, 6.625], [9.774, 9.316, 10.735], [0.707, 1.94, 7.654], [10.397, 2.198, 11.961], [5.08, 1.998, 7.722], [5.847, 8.831, 17.477], [9.133, 4.842, 23.08], [5.729, 10.42, 20.984], [5.73, 7.494, 20.394], [3.881, 2.255, 24.185], [7.381, 2.256, 24.187], [3.418, 3.058, 16.652], [5.63, 6.204, 24.56], [2.421, 9.036, 19.142], [2.206, 0.137, 20.837], [3.632, 7.431, 18.583], [0.428, 9.203, 19.909], [9.164, 0.324, 17.002], [0.377, 8.978, 22.804], [9.134, 3.4, 24.609], [3.881, 8.978, 22.8], [6.27, 3.467, 17.318], [9.106, 8.812, 17.755], [3.885, 6.256, 22.601], [9.261, 0.345, 10.406], [0.962, 2.686, 20.446], [7.375, 8.977, 22.802], [9.126, 10.09, 23.087], [7.379, 6.258, 22.601], [9.127, 0.956, 24.559], [2.448, 4.94, 20.847], [0.185, 7.281, 20.426], [5.629, 10.094, 23.09], [7.386, 3.728, 22.793], [2.13, 3.397, 24.603], [7.412, 1.048, 20.49], [8.955, 2.315, 20.407], [9.728, 3.816, 19.383], [8.582, 7.726, 20.373], [0.382, 6.258, 22.6], [5.634, 4.844, 23.078], [5.63, 0.959, 24.566], [0.378, 7.501, 24.19], [8.948, 10.298, 21.014], [3.88, 7.502, 24.19], [9.464, 0.814, 14.102], [9.125, 8.646, 24.614], [5.528, 4.972, 20.989], [7.263, 6.146, 20.475], [10.328, 1.105, 18.408], [5.25, 6.859, 17.551], [0.38, 2.255, 24.183], [2.129, 6.202, 24.556], [3.884, 3.726, 22.791], [2.129, 0.955, 24.556], [0.377, 1.007, 22.6], [1.606, 9.298, 17.422], [4.07, 0.977, 20.396], [7.376, 7.502, 24.191], [0.484, 6.922, 18.568], [0.419, 7.937, 16.689], [2.129, 10.089, 23.084], [7.592, 8.689, 18.886], [3.977, 6.472, 20.46], [9.902, 6.235, 15.777], [5.803, 2.31, 19.98], [8.272, 2.021, 16.362], [1.08, 2.411, 14.465], [3.887, 1.007, 22.602], [2.129, 8.645, 24.612], [0.161, 0.667, 20.346], [7.094, 6.718, 18.365], [7.377, 1.008, 22.603], [0.382, 3.727, 22.789], [5.626, 8.649, 24.618], [2.133, 4.841, 23.078], [9.13, 6.204, 24.558], [5.632, 3.402, 24.604], [2.268, 7.598, 20.734], [7.607, 0.238, 18.633], [9.349, 5.265, 20.742], [5.1, 4.073, 14.845], [5.809, 3.812, 19.068], [1.597, 0.168, 12.862], [7.744, 4.609, 15.398], [7.927, 2.546, 11.198], [7.466, 10.053, 15.778], [2.457, 9.53, 11.472], [4.687, 5.163, 18.704], [5.837, 9.992, 16.132], [0.453, 1.376, 13.427], [9.967, 9.4, 15.579], [1.122, 4.269, 18.506], [5.193, 6.502, 15.652], [9.519, 5.194, 13.245], [3.923, 10.295, 18.922], [8.949, 4.145, 17.645], [7.354, 4.287, 19.468], [1.012, 6.774, 12.872], [5.356, 1.045, 16.577], [4.673, 2.668, 15.81], [2.115, 3.663, 19.705], [8.692, 9.451, 13.958], [3.48, 2.699, 19.363], [8.757, 5.904, 14.659]]}, "structure_after_r2SCAN": {"cell_angstrom": [10.5, 10.5, 30.0], "elements": "O O Si O O O O O O Si Si O Si Si Si O O O Si O O O Si O O O Si Si O O Si O O O Si O Si O O Si O O O O O Si O Si O Si Si O O Si Si Si O O O O O Si O O O O Si Si O O O O Hf O O Hf Hf O O Hf O O O Hf O O O O O O O O O Hf O O O Hf Hf O O Hf O Hf O O Hf O Hf O Hf O O O Hf O Hf Hf O O O O O Hf Hf O Hf Hf Hf Hf O O O O O O Hf O O O O Hf O O O O O O V O O O O Sn O V V O O O O O O O O O V V Sn O V", "tags": "011110111000001011111011111000010110111000100010011000110110111011010101211221211111222112112222112221111222212121111222221121121111112211222222111111111111111111111111111", "positions_angstrom": [[4.499, 5.243, 8.206], [2.016, 2.617, 9.801], [4.369, 1.644, 12.734], [3.536, 5.733, 13.673], [3.17, 8.161, 12.762], [5.368, 9.921, 8.036], [4.124, 1.636, 14.328], [0.972, 9.293, 10.263], [10.227, 5.996, 10.646], [0.792, 3.009, 8.856], [7.914, 2.068, 6.582], [8.447, 5.785, 8.715], [2.76, 0.124, 5.842], [0.438, 2.083, 6.072], [8.883, 6.65, 10.012], [2.792, 8.955, 5.428], [1.296, 4.232, 11.783], [9.141, 8.219, 9.672], [0.324, 5.481, 12.05], [7.768, 6.589, 11.182], [9.762, 8.965, 12.153], [0.823, 3.657, 5.687], [6.257, 6.734, 11.689], [6.032, 1.204, 10.022], [6.061, 5.737, 12.96], [7.304, 10.214, 12.99], [8.102, 3.555, 16.523], [3.788, 9.513, 8.229], [1.086, 4.467, 8.138], [6.609, 2.054, 5.577], [2.963, 7.455, 6.259], [5.319, 6.379, 10.426], [4.731, 3.863, 5.952], [4.647, 0.065, 12.336], [4.868, 4.985, 9.758], [4.02, 1.155, 5.423], [2.505, 3.458, 11.082], [5.398, 9.432, 14.575], [5.853, 8.222, 12.144], [8.201, 5.135, 7.258], [9.337, 1.757, 5.829], [6.716, 5.608, 6.689], [2.091, 7.292, 15.181], [8.079, 3.522, 7.286], [2.84, 0.066, 7.461], [6.01, 0.874, 8.452], [6.033, 3.866, 9.989], [5.057, 2.26, 6.11], [9.622, 5.495, 6.488], [9.376, 1.865, 10.771], [5.832, 9.588, 12.955], [3.342, 8.028, 7.736], [1.396, 0.926, 5.382], [5.08, 5.308, 6.677], [2.48, 6.992, 13.661], [6.425, 2.549, 10.851], [7.493, 1.018, 7.773], [8.192, 7.37, 14.138], [3.104, 2.302, 12.024], [1.676, 6.366, 6.276], [3.584, 4.529, 10.605], [5.041, 5.519, 14.202], [9.909, 2.913, 9.658], [4.261, 6.503, 5.878], [3.649, 9.616, 9.856], [5.647, 2.503, 12.271], [0.707, 5.04, 6.625], [9.894, 9.346, 10.593], [0.707, 1.94, 7.654], [10.374, 1.961, 12.027], [5.08, 1.998, 7.722], [6.109, 8.902, 17.297], [9.458, 5.031, 22.855], [6.042, 10.559, 20.756], [6.012, 7.625, 20.175], [4.206, 2.444, 23.96], [7.706, 2.445, 23.962], [3.532, 2.966, 16.552], [5.955, 6.393, 24.336], [2.72, 9.176, 18.873], [2.522, 0.287, 20.612], [3.924, 7.563, 18.356], [0.744, 9.322, 19.654], [9.595, 0.36, 16.623], [0.702, 9.167, 22.579], [9.459, 3.589, 24.384], [4.206, 9.166, 22.576], [6.573, 3.577, 17.295], [9.459, 8.918, 17.518], [4.21, 6.445, 22.377], [9.277, 0.329, 10.264], [1.27, 2.843, 20.19], [7.7, 9.165, 22.578], [9.45, 10.279, 22.862], [7.704, 6.447, 22.377], [9.451, 1.145, 24.335], [2.72, 5.096, 20.621], [0.477, 7.435, 20.269], [5.954, 10.283, 22.865], [7.71, 3.916, 22.569], [2.455, 3.586, 24.378], [7.75, 1.167, 20.243], [9.307, 2.427, 19.99], [10.073, 4.049, 19.166], [8.878, 7.898, 20.154], [0.706, 6.447, 22.376], [5.958, 5.033, 22.854], [5.954, 1.148, 24.341], [0.703, 7.69, 23.965], [9.303, 10.474, 20.8], [4.204, 7.691, 23.965], [9.826, 0.694, 14.422], [9.45, 8.835, 24.39], [5.837, 5.108, 20.755], [7.582, 6.322, 20.271], [10.741, 1.078, 18.073], [5.523, 6.909, 17.354], [0.704, 2.443, 23.959], [2.454, 6.391, 24.332], [4.208, 3.915, 22.567], [2.454, 1.144, 24.332], [0.702, 1.196, 22.376], [1.867, 9.219, 17.152], [4.39, 1.101, 20.163], [7.7, 7.69, 23.966], [0.633, 6.851, 18.452], [0.689, 7.782, 16.533], [2.454, 10.278, 22.86], [7.927, 8.798, 18.609], [4.263, 6.626, 20.232], [10.076, 6.158, 15.548], [6.132, 2.458, 19.865], [8.51, 2.046, 16.273], [1.341, 2.438, 14.344], [4.212, 1.196, 22.378], [2.454, 8.834, 24.388], [0.482, 0.809, 20.04], [7.381, 6.804, 18.152], [7.701, 1.196, 22.379], [0.706, 3.916, 22.565], [5.951, 8.838, 24.394], [2.458, 5.03, 22.854], [9.454, 6.393, 24.334], [5.957, 3.591, 24.38], [2.571, 7.76, 20.493], [7.878, 0.305, 18.445], [9.649, 5.43, 20.597], [5.259, 3.99, 14.742], [6.131, 3.979, 19.004], [1.813, 0.115, 12.888], [7.898, 4.573, 15.248], [7.972, 2.504, 11.206], [7.771, 10.045, 15.626], [2.525, 9.45, 11.439], [4.936, 5.284, 18.527], [6.142, 10.066, 15.996], [0.666, 1.314, 13.456], [10.252, 9.045, 15.283], [1.484, 4.372, 18.226], [5.367, 6.462, 15.477], [9.588, 5.099, 13.052], [4.185, 10.48, 18.636], [9.231, 4.226, 17.444], [7.703, 4.44, 19.35], [1.158, 6.616, 12.8], [5.7, 1.154, 16.392], [4.752, 2.593, 15.65], [2.446, 3.807, 19.463], [8.908, 9.327, 13.849], [3.837, 2.859, 19.2], [8.887, 5.838, 14.481]]}, "run_times": ["melt and quench of 2 cells with the learned potential PET-MAD, 64 runs (171 atoms): 2,137 to 6,844 s each on 4 vCPUs (AMD EPYC, Intel Xeon).", "r²SCAN relaxation, 128 runs (171 atoms): 112 to 1,856 s each on 16 vCPUs (AMD EPYC, Intel Xeon).", "HSE06 single point, 4 runs (171 atoms): 634 to 1,281 s each on 16 vCPUs (AMD EPYC, Intel Xeon)."]}